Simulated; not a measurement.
{"formula": "AgMnF4", "space_group": "I4_1md", "property": "magnetic ground state among collinear orders", "method": {"name": "r²SCAN+U (U = 1.7 eV on Mn)", "program": "dft", "known_error": "On oxides and halides with a U in our tests, it told rightly whether a magnet has a net moment or is an antiferromagnet in 158 of 184, missed measured ordered moments by 0.3 μB on average, and gave an order to 10 of 11 that really have none. Its competing phases and elements may have used any of our builds. Put on one zero, their energies agreed within 0.13 meV per atom in nine of ten, but about one magnetic run in fifty ended in another state."}, "notes": ["The moments are spins alone, and a site's is that within a sphere whose radius is about 0.4 of its atom's shortest bond.", "In our tests on five chlorides and bromides, the gap in r²SCAN with a U was up to 1.5 eV too narrow. We have tested no fluoride, whose gap may be several eV too narrow."], "caution": "Some of these results are doubtful; see the notes after them.", "structure": {"cell": {"a": 7.031, "c": 6.934}, "sites": [["Ag", "4a", 0, 0, 0], ["Mn", "4a", 0, 0, 0.5019], ["F", "8b", 0, 0.317, 0.5524], ["F", "8b", 0, 0.3175, 0.9414]], "relaxed_in": "r²SCAN+U (U = 1.7 eV on Mn)", "starting_structure": "a calculated one from the Open Quantum Materials Database"}, "values": {"magnetic_order": "ferromagnetic", "kind_of_order_is_decided_in_this_method": true, "net_moment_μB_per_formula_unit": 4.0, "magnetisation_T": 0.54, "site_moments_μB": {"Ag": -0.04, "Mn": 3.33}, "list_of_orders": [{"order": "parallel spins", "energy_meV_per_magnetic_atom": 0}, {"order": "spins opposed in 1/4 of the Mn–Mn pairs at 3.92 Å and half at 7.03 Å", "energy_meV_per_magnetic_atom": 4.2}, {"order": "spins opposed in 1/4 of the Mn–Mn pairs at 3.92 Å and none at 7.03 Å", "energy_meV_per_magnetic_atom": 4.5}, {"order": "spins opposed in half of the Mn–Mn pairs at 3.92 Å and all at 7.03 Å", "energy_meV_per_magnetic_atom": 7.4}, {"order": "spins opposed in all of the Mn–Mn pairs at 3.92 Å and none at 7.03 Å", "energy_meV_per_magnetic_atom": 15.5}]}, "ground_state": {"method": "r²SCAN+U", "program": "dft", "energy_above_hull_meV_per_atom": 40}, "notes_on_the_results": {"notes": ["By their coarse meshes of k-points, the list's energies can be several meV off.", "The crystal lies 40 meV per atom above another structure of this formula, one from our own calculations in space group P2_1/c.", "The pairs that F bridges at over 140° are Mn–F–Mn at 3.92 Å (142°).", "This is the lowest state found from seven collinear starts. The list's distances and energies, per Mn, are from rougher runs with fewer k-points, on the structure relaxed from parallel spins. With the full k-points, and relaxed only where that promised a gain, the best other state lies 4.2 meV per Mn higher. The list leaves out further states, from +8.2 up.", "The electrons with a U may settle in several states, and this is the lowest that a search found in this cell."]}}